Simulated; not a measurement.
{"step": "SiN(CH3)2* → N(CH3)2* + Si*", "face": "NbSi₂(10-12)", "about": "Part of a network of reactions for the thermal atomic layer deposition of NbSi2 on itself. The slab was cut from the crystal at rev-vdW-DF2's lattice (a = 4.810, c = 6.607 Å), and is 7.6 Å thick, with its lowest 52% of atoms held and Si outermost. In rev-vdW-DF2 it had the lowest surface energy, by only 1 to 3%, of 24 endings of 6 low-index faces that aren't polar, each in its smallest cell, at chemical potentials midway between those of the film's equilibria with its two neighbouring solids. In rev-vdW-DF2's tests of this slab with Cl, CO and an adatom, a finer k-mesh than the energies' moved an energy of adsorption by up to 0.006 eV (0.5%), a wider cell (where the site was the same) by 0.01 eV (1.0%), and more held layers by 0.03 eV (2.5%), where the percentages are of those energies' mean size.", "method": "Plane-wave PAW DFT in our DFT code. rev-vdW-DF2 made the structures and vibrations, from starts that learned potentials proposed, and r²SCAN+rVV10, optB88-vdW and RPBE are single points on those structures. optB88-vdW is close kin to rev-vdW-DF2, so their agreement shows little, and RPBE has no dispersion, so it binds large fragments too weakly. A star marks what is adsorbed. Each fragment is alone in its cell on a clean face, where a film that grows is crowded and rough. Energies are electronic, with no zero-point energy unless they say so. The slab is Nb27Si60, with its lowest 45 atoms held, in a cell of 1.53 nm² by 25 Å, with a dipole correction. Its k-mesh is 2×2 shifted for structures and 3×3 shifted for energies, which are extrapolated from a Gaussian smearing of 0.2 eV. Each energy had a search for lower electronic states. rev-vdW-DF2's also tested for a magnet, and the other methods have spin only where it found one. Wavenumbers are with the slab held still, so by the reduced mass the stretch of a bond to one of its atoms is too low, by up to about half where that atom is much the lighter. Reactants and products are each at their lowest found, and apart, from runs that aren't among those timed here. Atoms count as bonded within 1.22 times the sum of their covalent radii plus 0.1 Å, and hollows of different stacking aren't told apart.", "search": "The learned potential PET-MAD began 18 scans and 40 guesses with the bonds half made, and refined the lowest, which it also tried at 24 other places. Another learned potential climbed from 32 copies of the lowest tops. DFT tried 3 of the lowest paths, and a lower one may exist. Moves between sites and conformers are taken to be faster than the step. One calculator jumped between all these structures, which is the likely cause of any warning on its trajectory's energy.", "known_errors": ["Against 15 barriers of small molecules on Ru, Rh, Ir and NiAl, derived from measurements (three are those of functionals that match molecular beams, one of them RPBE), the mean absolute error was 0.41 eV (46% of the mean size) in rev-vdW-DF2, 0.50 (55%) in r²SCAN+rVV10, 0.35 (39%) in optB88-vdW and 0.16 (18%) in RPBE. On average rev-vdW-DF2 put the 7 from the gas 0.56 eV (77%) too low, the 5 splittings on the surface 0.29 eV (31%) too low and the 3 recombinations 0.28 eV (22%) too high. In rev-vdW-DF2, 29 differences between them of over 0.2 eV (0.87 on average) were 58% off, and 86% had the right sign. So rev-vdW-DF2 missed our pass mark (0.2 eV and 25%, with differences under 50% off and 85% right in sign). RPBE met it. Trends between faces are barely tested. No measured case had a halogen, a precursor or a large ligand, or was on Mo or a silicide.", "A random 162 steps were searched again on PET-MAD alone, about three times as hard and from another seed. In rev-vdW-DF2 its top was over 0.1 eV lower (about 14% of a typical barrier) in 24, and that much higher in 11. Only 10 of the lower ones were converged saddles that lead to the products, and those were at most 0.5 eV lower.", "As a test of the program alone, VASP made r²SCAN+rVV10 single points on the same structures for 1099 steps of smaller fragments without spin. Its barriers differed from our DFT code's by a mean 0.004 eV (0.6% of their mean size), and by at most 0.03."], "outcome": "The top is a saddle that was converged on DFT's forces, with a negative curvature along its mode. DFT relaxations from its two sides gave the structures before and after it. Those could stop at 0.05 eV/Å, so either may be a shelf and no true minimum.", "reaction_energy_eV": {"rev-vdW-DF2": -0.16, "r²SCAN+rVV10": -0.18, "optB88-vdW": -0.24, "RPBE": 0.2, "range": "0.44 eV, 226% of their mean size (0.08 eV without RPBE)", "signs": "differ, but only by RPBE's"}, "in_rev-vdW-DF2": {"apart": {"SiN(CH3)2*": "Si to 2 Nb and 2 Si", "N(CH3)2*": "N to 1 Nb and 1 Si", "Si*": "Si to 1 Nb and 3 Si"}, "along_the_path": {"before": {"eV_against_the_top_on_the_structures_mesh": -0.22, "parting_N5–Si10_Å": 1.96, "bonded": "N to 1 Si; Si to 2 Nb and 3 Si"}, "top": {"eV_against_the_top_on_the_structures_mesh": 0.0, "parting_N5–Si10_Å": 2.75, "bonded": "N to 1 Si; Si to 2 Nb and 3 Si"}, "after": {"eV_against_the_top_on_the_structures_mesh": -0.35, "parting_N5–Si10_Å": 3.76, "bonded": "N to 1 Nb and 1 Si; Si to 2 Nb and 3 Si"}}, "at_the_top": {"bonds_to_the_slab_Å": {"N5–Si(s)": [1.79], "Si10–Si(s)": [2.59, 2.62, 2.73], "Si10–Nb(s)": [2.7, 2.72]}, "own_bonds_Å": {"C1–N5": 1.46, "N5–C6": 1.46}, "bader_charge_e": -0.77, "bader_charges_e": {"C1": 0.33, "N5": -1.37, "C6": 0.32, "Si10": -0.1}, "work_function_eV": {"clean": 4.98, "with_it": 4.59}, "d_band_centre_of_the_bonded_atoms_when_clean_eV": 0.6, "largest_move_of_a_slab_atom_Å": 0.23, "wavenumbers_cm-1": "82i 80 101 112 149 175 191 205 257 272 292 516 922 1029 1061 1107 1131 1218 1383 1405 1412 1425 1427 1446 2882 2888 2945 2952 2994 3012", "structure_Å": "C1 0.00 0.00 2.22; H2 -0.39 -1.02 2.41; H3 -0.75 0.55 1.64; H4 0.13 0.50 3.19; N5 1.28 -0.03 1.52; C6 2.33 -0.60 2.36; H7 2.39 -0.02 3.30; H8 2.13 -1.66 2.61; H9 3.30 -0.54 1.85; Si10 2.27 2.34 0.55; Si(s) 1.37 -0.11 -0.27; Nb(s) 0.59 2.09 -1.58; Nb(s) 3.67 0.88 -1.24; Si(s) 1.42 4.50 -0.61; Si(s) 4.49 3.32 -0.44"}}, "run_times": ["a search for a fragment's poses with the learned potential PET-MAD (97 atoms): 617 s on 16 vCPUs (Intel Xeon).", "a search for a step's saddles with the learned potential PET-MAD (97 atoms): 1,099 s on 16 vCPUs (AMD EPYC).", "rev-vdW-DF2 search for a saddle and its ends in our DFT code, with the learned potential PET-MAD choosing the steps (97 atoms): 1,281 s on 16 vCPUs (Intel Xeon).", "rev-vdW-DF2 relaxation of a slab in our DFT code (87 atoms): 33 s on 16 vCPUs (AMD EPYC).", "rev-vdW-DF2 single point on a slab in our DFT code, with a search for lower electronic states, 3 runs (87 to 97 atoms): 16 to 215 s each on 16 vCPUs (AMD EPYC).", "r²SCAN+rVV10 single point on a slab in our DFT code, with a search for lower electronic states, 2 runs (87 to 97 atoms): 89 to 442 s each on 16 vCPUs (AMD EPYC, Intel Xeon).", "optB88-vdW single point on a slab in our DFT code, with a search for lower electronic states, 2 runs (87 to 97 atoms): 48 to 100 s each on 16 vCPUs (AMD EPYC, Intel Xeon).", "RPBE single point on a slab in our DFT code, with a search for lower electronic states, 2 runs (87 to 97 atoms): 24 to 95 s each on 16 vCPUs (AMD EPYC, Intel Xeon).", "searches for saddles and their ends with a learned potential, and not DFT (97 atoms): 24 s on one shared H100.", "rev-vdW-DF2 force constants of an adsorbate by finite differences in our DFT code, 2 runs (97 atoms): 446 to 969 s each on 16 vCPUs (AMD EPYC, Intel Xeon)."]}